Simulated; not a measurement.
{"formula": "Cs2HgZn3F12", "space_group": "C2/m", "property": "magnetic ground state among collinear orders", "method": {"name": "r²SCAN", "program": "dft", "known_error": "On oxides and halides that come out as metals without a U in our tests, it told rightly whether a magnet has a net moment or is an antiferromagnet in 25 of 44, and gave moments to 32 of 38 that have no magnetic order. Its competing phases and elements may have used any of our builds. Put on one zero, their energies agreed within 0.13 meV per atom in nine of ten, but about one magnetic run in fifty ended in another state."}, "notes": ["The moments are spins alone, and a site's is that within a sphere whose radius is about 0.4 of its atom's shortest bond.", "A label such as Zn2 counts that element's sites, in the structure's order.", "The values with spin–orbit coupling rest on a further run, with no atom moved and the spins started along c. All the others leave it out.", "Without a U, r²SCAN can turn an insulating oxide or halide with moments into a metal.", "r²SCAN can give a metal moments that are too large, or that the real one lacks, and can choose the wrong order."], "caution": "Some of these results are doubtful; see the notes after them.", "structure": {"cell": {"a": 12.735, "b": 7.389, "c": 7.521, "beta": 124.08}, "sites": [["Cs", "4i", 0.3958, 0, 0.1643], ["Hg", "2a", 0, 0, 0], ["Zn", "2c", 0, 0, 0.5], ["Zn", "4f", 0.25, 0.25, 0.5], ["F", "4i", 0.0854, 0, 0.8307], ["F", "4i", 0.3015, 0, 0.5123], ["F", "8j", 0.1161, 0.19, 0.5436], ["F", "8j", 0.1262, 0.2315, 0.1822]], "relaxed_in": "r²SCAN", "starting_structure": "a calculated one from the Alexandria database"}, "values": {"magnetic_order": "antiferromagnetic", "kind_of_order_is_decided_in_this_method": false, "net_moment_μB_per_formula_unit": 0.0, "site_moments_μB": {"Hg": [0.31, -0.31], "Zn2": [0.09, -0.09], "F2": [0.06, -0.06], "F4": [0.11, -0.11], "F1": [0.16, -0.16]}, "with_spin_orbit": {"sizes_of_spin_moments_μB": {"Hg": 0.31, "F": {"from": 0.02, "to": 0.16}}}, "without_it_on_the_same_k_points": {"sizes_of_spin_moments_μB": {"Hg": 0.31, "F": {"from": 0.02, "to": 0.16}}}, "list_of_orders": [{"order": "parallel spins", "energy_meV_per_magnetic_atom": 0}, {"order": "spins opposed in 1/3 of the Hg–Hg pairs at 7.38 Å and 1/6 at 7.54 Å", "energy_meV_per_magnetic_atom": 15.0}, {"order": "the ground state's order (spins opposed in 2/3 of the Hg–Hg pairs at 7.38 Å and 1/3 at 7.54 Å)", "energy_meV_per_magnetic_atom": 24}, {"order": "spins opposed in 2/3 of the Hg–Hg pairs at 7.38 Å and 2/3 at 7.54 Å", "energy_meV_per_magnetic_atom": 39}]}, "ground_state": {"method": "r²SCAN", "program": "dft", "energy_above_hull_meV_per_atom": 5}, "notes_on_the_results": {"notes": ["By their coarse meshes of k-points, the list's energies can be several meV off.", "The crystal's relaxation began in space group R-3m with 18 atoms in the primitive cell, and didn't keep that symmetry.", "The magnetic order is undecided, since the lowest states are too close to rank with confidence. One of them has a net moment of 1.8 μB per formula unit, and the values are for another. Spins are opposed in all of the Hg–Hg pairs at 7.36 Å and in none at 7.39 Å.", "This is the lowest state found from eight collinear starts. The list's distances and energies, per Hg, are from rougher runs with fewer k-points, on the structure to which parallel spins first relaxed. With the two compared states relaxed and with the full k-points, this state lies 1.0 meV per Hg below parallel spins. The list leaves out further states, from +58 up.", "This order ends lower than in the list, after a relaxation that shifts atoms by up to 0.14 Å.", "Parallel spins gain 18.0 meV per Hg on leaving the crystal's symmetry, under which the electrons share a degenerate level's orbitals equally. That comes from filling some of those orbitals rather than others, together with the distortion, and mostly from the filling if the atoms hardly move. The comparison of the orders allows for it.", "The ground state's Fermi level lies about 0.4 eV below a gap of about 4.0 eV, with 4 holes between them for every 36 atoms."]}}